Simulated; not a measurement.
{"formula": "La5Bi4S", "space_group": "Immm", "property": "electric field gradients and quadrupole couplings", "method": {"name": "r²SCAN+rVV10", "program": "dft", "known_error": "In our tests on 74 crystals, 83 quadrupole couplings of various elements lay typically 10% from the measured ones, and within 25% four times in five, though small ones can be far off."}, "notes": ["The gradients are for atoms at rest. Vzz is the tensor's principal value of largest size. A coupling is the size of eQVzz/h, for the isotope's tabulated quadrupole moment Q (Stone, IAEA, INDC(NDS)-0833, 2021, and for Bi arXiv:2503.19488). A site's number counts its element's sites in the structure's order. The gradients are calculated with harder PAW data than usual, which can change the gradients at elements other than Bi by about a tenth.", "Spin–orbit coupling is left out, which can move the gradients at and beside Bi. In our tests it moved some heavy elements' by next to nothing, and Bi's in Bi₂Se₃ by over half.", "At La1, La2, La3 and S, a coarser mesh of k-points may change the gradient by up to a quarter, or by 0.04 × 10²¹ V/m² where it is small."], "caution": "Some of these results are doubtful; see the notes after them.", "structure": {"cell": {"a": 4.57, "b": 6.517, "c": 22.92}, "sites": [["La", "2a", 0, 0, 0], ["La", "4i", 0, 0, 0.202], ["La", "4i", 0, 0, 0.4091], ["Bi", "4j", 0.5, 0, 0.0996], ["Bi", "4j", 0.5, 0, 0.3056], ["S", "2d", 0.5, 0, 0.5]], "relaxed_in": "r²SCAN+rVV10", "starting_structure": "a guess, made by putting other elements into a known structure and scaling its cell"}, "values": {"sites": {"La1": {"Vzz_1e21_V_per_m2": 12.3, "asymmetry": 0.06, "isotope": "139La", "quadrupole_coupling_size_MHz": 61.2, "highest_NQR_line_MHz": 13.1}, "La2": {"Vzz_1e21_V_per_m2": -1.41, "asymmetry": 0.06, "isotope": "139La", "quadrupole_coupling_size_MHz": 7.01, "highest_NQR_line_MHz": 1.5}, "La3": {"Vzz_1e21_V_per_m2": -2.42, "asymmetry": 0.89, "isotope": "139La", "quadrupole_coupling_size_MHz": 12.1, "highest_NQR_line_MHz": 2.37}, "Bi1": {"Vzz_1e21_V_per_m2": 3.85, "asymmetry": 0.51, "Vzz_axis": "along b (towards a neighbouring La)", "isotope": "209Bi", "quadrupole_coupling_size_MHz": 39.3, "highest_NQR_line_MHz": 6.41}, "Bi2": {"Vzz_1e21_V_per_m2": -1.08, "asymmetry": 0.21, "Vzz_axis": "along b (towards a neighbouring La)", "isotope": "209Bi", "quadrupole_coupling_size_MHz": 11.0, "highest_NQR_line_MHz": 1.83}, "S": {"Vzz_1e21_V_per_m2": -1.52, "asymmetry": 0.55, "isotope": "33S", "quadrupole_coupling_size_MHz": 2.55, "highest_NQR_line_MHz": 1.34}}}, "ground_state": {"method": "r²SCAN+rVV10", "program": "dft", "energy_above_hull_meV_per_atom": 50, "magnetic_order": "none"}, "notes_on_the_results": {"notes": ["At Bi1, a coarser mesh of k-points changes the gradient by 6%.", "At Bi2, a coarser mesh of k-points changes the gradient by 15%.", "By Löwdin's projections, Bi1's p orbital along the axis of Vzz holds 1.28 electrons, and the two across it 1.28 each on average; Bi2's p orbital along the axis of Vzz holds 1.28 electrons, and the two across it 1.29 each on average. These counts move charge from anions to cations, so they compare only between sites with like neighbours, and to about 0.03 electron. In our tests an imbalance of under 0.2 electron followed the gradient poorly.", "Where the asymmetry is near 1, Vzz's sign and axis say little."]}, "run_times": {"this_property": ["r²SCAN+rVV10 single point with electric field gradients, 2 runs (10 atoms, 800 eV cutoff): 63 s (560 k-points) and 90 s (1,280 k-points) on 16 vCPUs (AMD EPYC).", "r²SCAN+rVV10 single point (10 atoms, 336 k-points): 21 s on 16 vCPUs (AMD EPYC).", "Together these used 46 vCPU-minutes."]}}